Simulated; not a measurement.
{"formula": "SrIr2In3", "space_group": "Cmcm", "property": "relaxed structure and formation energy", "method": {"name": "r²SCAN", "program": "our DFT code", "known_error": "On alloys and other crystals with few anions or none in our tests, it missed measured formation enthalpies by 0.05 eV per atom and volumes by 1.5% on average. Its competing phases and elements may have used any of our builds. Put on one zero, their energies agreed within 0.13 meV per atom in nine of ten, but about one magnetic run in fifty ended in another state."}, "notes": ["A learned potential took the relaxation's first steps, and DFT finished it. No distortion of lower symmetry was looked for, except any that an order of spins or orbitals brings, so the crystal may be unstable against one.", "The values with spin–orbit coupling rest on a further run, with no atom moved. All the others leave it out. In our tests on six compounds, our DFT code and VASP differed by 0.01 eV per atom on average in the coupling's effect on the formation energy.", "The hull is built from a list of measured and predicted phases of these elements, in the same method. Most of those were relaxed by a learned potential and then loosely by DFT, which in a few left the potential's cell as it was.", "In our tests the cohesive energies of 22 transition metals missed by 0.4 eV per atom on average, and a compound carries its elements' errors in proportion.", "The states at the Fermi level are averaged over about 0.1 eV.", "A label such as In1 counts that element's sites, in the structure's order.", "The formation energy is relative to fcc Sr (ferromagnetic in r²SCAN, unlike the real metal; the moments lower that metal by about 8 meV per Sr atom), fcc Ir and tetragonal In.", "Our list of phases has no other structure of this formula, so none was compared."], "values": {"formation_energy_eV_per_atom": -0.396, "energy_above_hull_meV_per_atom": 27, "cohesive_energy_eV_per_atom": 4.27, "band_gap_eV": 0.0, "states_at_fermi_level_per_eV_per_atom": 0.45, "unenhanced_sommerfeld_coefficient_mJ_per_K2_per_mol_of_atoms": 1.06, "density_g_per_cm3": 10.17, "volume_Å3_per_atom": 22.22, "magnetic_order": "none", "formation_energy_with_spin_orbit_eV_per_atom": -0.383, "band_gap_with_spin_orbit_eV": 0.0, "states_at_fermi_level_with_spin_orbit_per_eV_per_atom": 0.47, "dimensions_of_bonding": 3, "is_polar": false, "nearest_neighbours_Å": {"Ir–In": 2.69, "Sr–In": 3.31}, "neighbours": {"Sr": "9 In (1 at 3.31, 2 at 3.50 and 6 at 3.62 Å), 4 Ir at 3.42 Å and 2 Sr at 3.71 Å", "Ir": "6 In (2 at 2.69, 2 at 2.70 and 2 at 2.83 Å), 2 Ir at 2.98 Å and 2 Sr at 3.42 Å", "In1": "4 Ir at 2.70 Å, 4 In (2 at 2.97 and 2 at 2.98 Å) and 1 Sr at 3.31 Å", "In2": "4 Ir (2 at 2.69 and 2 at 2.83 Å), 3 In (1 at 2.97 and 2 at 3.31 Å) and 4 Sr (1 at 3.50 and 3 at 3.62 Å)"}, "lowest_mixture_of_other_formulas": [{"formula": "SrIr2In2", "space_group": "I4/mmm", "share_of_atoms": 0.417, "formation_energy_eV_per_atom": -0.427, "structure_is_from": "OQMD"}, {"formula": "SrIrIn2", "space_group": "Cmcm", "share_of_atoms": 0.333, "formation_energy_eV_per_atom": -0.525, "structure_is_from": "the Materials Project"}, {"formula": "IrIn2", "space_group": "Fm-3m", "share_of_atoms": 0.25, "formation_energy_eV_per_atom": -0.282, "structure_is_from": "Alexandria"}], "energy_above_that_mixture_meV_per_atom": 27}, "structure": {"cell": {"a": 10.259, "b": 8.736, "c": 5.951}, "sites": [["Sr", "4c", 0, 0.1266, 0.25], ["Ir", "8e", 0.2804, 0, 0], ["In", "4c", 0, 0.506, 0.25], ["In", "8g", 0.1815, 0.7715, 0.25]], "relaxed_in": "r²SCAN", "before_relaxation": {"source": "a calculated one from the Alexandria database", "space_group": "Cmcm", "cell": {"a": 10.217, "b": 8.877, "c": 5.984}, "sites": [["Sr", "4c", 0, 0.1203, 0.25], ["Ir", "8e", 0.2775, 0, 0], ["In", "4c", 0, 0.4931, 0.25], ["In", "8g", 0.1794, 0.7691, 0.25]]}}, "notes_on_the_results": {"notes": ["No lower state came from starting with parallel or opposed spins."]}, "run_times": {"relaxation_and_ground_state": ["The learned potential PET-MAD, first guess at the structure, which DFT may not use (12 atoms): 11 s on 4 vCPUs (AMD EPYC).", "Our DFT code, r²SCAN single point, 8 runs (12 atoms): from 12 s (120 k-points, light settings) to 28 s (120 k-points, spin-polarised, light settings) on 4 vCPUs (AMD EPYC), summing to 2.7 min.", "Our DFT code, r²SCAN single point, 4 runs: from 10 s (12 atoms, 336 k-points) to 22 s (24 atoms, 64 k-points, spin-polarised, light settings) on 16 vCPUs (AMD EPYC), summing to 55 s.", "Our DFT code, r²SCAN relaxation (12 atoms, 160 k-points, 6 steps): 15 s on 16 vCPUs (AMD EPYC).", "Our DFT code, r²SCAN single point with band energies (12 atoms, 180 k-points, bands at 154 k-points): 19 s on 16 vCPUs (AMD EPYC).", "Our DFT code, r²SCAN single point with density of states (12 atoms, 105 k-points, 840-point k-mesh for the density of states): 15 s on 16 vCPUs (AMD EPYC).", "Our DFT code, r²SCAN+SOC single point with density of states (12 atoms, 105 k-points, 840-point k-mesh for the density of states): 60 s on 16 vCPUs (AMD EPYC).", "Together these used 55 vCPU-minutes."]}}